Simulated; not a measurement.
{"title": "A matched pair for the selective deposition of Mo: Mo(PhEt)₂, with no inhibitor, on Mo(110) and on methylated SiO₂", "precursor": "Mo(PhEt)₂ [bis(ethylbenzene)molybdenum]", "co-reactant": "H₂ [hydrogen]", "series": ["Selective deposition: each precursor, with no inhibitor, on two surfaces. The first is bare Mo(110), and the second is amorphous SiO₂ with 4.1 Si–CH₃ per nm²", "Selective deposition: Mo(PhEt)₂ [bis(ethylbenzene)molybdenum], with no inhibitor, on two surfaces. The first is bare Mo(110), and the second is each member in turn"], "method": "Plane-wave PAW DFT, on periodic slabs. Learned potentials quenched any glass and proposed the poses and paths, and r²SCAN+rVV10 refined the lowest, so it gives the structures, bond lengths and charges. The other functionals' energies are single points on those structures, with hybrids only where the slab has a gap. A lower pose or path may exist, and only a few sorts of first reaction were searched.", "known_errors": "Such calculations failed our test of whether they predict a measured selectivity. A kinetic rule, which we fixed beforehand, turned their energies into a call of growth on one surface, on the other, or with no selectivity. It was right for 22 of 50 published cases (44%), where always saying “no selectivity” is right for 25. Of the 25 selective cases it got 6 and had 3 backwards, and it called 9 of the other 25 selective. Where all the functionals agreed it was right for 19 of 38. On 24 further cases it got 11, as does that same guess. This tests the slabs, the energies and that rule together, and says nothing of any one energy's accuracy. The simpler comparisons of rates that are given here weren't tested themselves, and neither they nor the methods' agreement should be read as a forecast of whether or where a film grows. Each surface is one small, ideal patch, which is taken to stay as it is. A rate is that of the most reactive site that was found, however scarce, so a face with few such sites can seem as reactive as one with many. Steps, grain boundaries, dirt, later reactions, the precursor's decomposition in the gas and the growth of nuclei are left out, so a ratio of first steps' rates isn't a film's selectivity. This method's transition states missed our check against measurements: r²SCAN+rVV10 put 18 of 19, mostly of small molecules on silicon and metals, lower against the gas than experiments do, and was off by 0.38 eV on average (76% of their mean size, or 3.7 decades in a rate at 250 °C), and rev-vdW-DF2 by 0.30 eV (59%). A second check judged r²SCAN+rVV10's mean errors by pass marks that we fixed beforehand. Its measurements are mostly of small molecules, and its desorptions mostly of weakly bound ones, near 200 K. The 55 free-energy barriers to desorption from metals were 22% off, mostly too high, which passes, but is no better than guessing one value for all (rev-vdW-DF2 was 30% off, mostly too low, and misses). Without Au and Ag r²SCAN+rVV10's error is 32%, which would miss. The 31 on bare oxides and graphite were 18% off, which passes (rev-vdW-DF2 was 29% off, and misses). The 20 prefactors of desorption were 1.5 decades off, mostly too high, which only just passes, but is no better than guessing one value for all. The 16 free-energy barriers to a first reaction on metals were 26% off, mostly too low, which misses (rev-vdW-DF2 was 26% off, mostly too low, and misses). The 14 free-energy barriers to a layer's decomposition on metals were 51% off, mostly too high, which misses, and is no better than guessing one value for all (rev-vdW-DF2 was 50% off, and misses). The worst was four times too high, in a perfect layer that left its fragments no free site, and 3 more layers gave no value. The 10 chances that a precursor reacts at a collision were 4.2 decades off, too high in 8, which misses, and is no better than guessing one value for all (rev-vdW-DF2 was 4.0 decades off, too high in 8, and misses). About half of those references are our estimates from the dose that saturates a face, whereas the calculation is for its best site. The 12 chances that H₂ or CH₄ reacts at a collision with a metal were 1.6 decades off, too high in 12, which passes (rev-vdW-DF2 was 1.0 decades off, too high in 10, and passes). The 43 full layers' densities were 27% off, which misses. On metals the outcome was right for 42 of 43 molecules that react on heating, and 18 of 27 that leave whole, which misses. Another 5 of its slowest cases hadn't ended. No rate was checked for a precursor of Mo, Ru or Hf, on a native oxide, or for any precursor on a layer. The methylated SiO₂ slab may not be in its lowest form. ", "definitions": "Energies are electronic ones, in eV, with no zero-point term. A binding energy, a top and a reaction energy count from the surface and the molecule apart, and are negative where they lie lower. A reaction's top is its highest saddle, or what stands in for one, and its products may lie higher still. Its barrier is that top above the whole molecule's bound state, as it's given. No barrier was searched between that state and the gas or a path's start, so the desorption barrier is taken as the binding's size. A reaction's values are those of the site where its path was followed, and its product may lie lower at another. A table of the fastest reaction's rates takes each method's own fastest at each temperature. A star marks what is bound to the surface, and ·H a molecule or ligand that has taken up a hydrogen.", "rates": {"about": "Rates are by transition-state theory, from each named method's energies on r²SCAN+rVV10's structures, with a value for each temperature. The spread is the range of the methods' logarithms. rev-vdW-DF2 and optB88-vdW are close kin, so their agreement shows little. Gases are ideal, with their translation, rigid rotation, symmetry number and spin. Calculated vibrations are r²SCAN+rVV10's harmonic ones, of the whole molecule and of the surface's light atoms that it engages. A small imaginary one counts as real, and any under 50 cm⁻¹ is raised to that. Estimated vibrations come from a rule of ours, which turns a gas's rigid motions into soft vibrations and is fitted to calculated ones, so their prefactors are only typical ones. On 919 calculated states, most of them outside that fit, it misses the free energy's thermal part by 12% on average (about 13-fold in a rate at 280 °C), and by far more with bulky ligands, so it's shifted to match a like calculated state where there is one. Every site is taken to cover 0.2 nm², to match the calculated one, to ignore its neighbours and to trap each molecule that strikes it while it's empty. Desorption follows from that by detailed balance. “At once” marks a constant over kT/h, about 10¹³ s⁻¹, where this theory fails and no spread is given. A reaction's rate is how fast an unreacted site is converted for good, if that were its only reaction. A product can fall back until its by-product leaves, or until a further step uses it up, which is assumed to take a second. Only the time that a site spends unreacted is counted, so a rate can exceed that step's. An H atom that splits off an arriving molecule on a metal is assumed not to return. The rate includes the wait for a molecule, so it can't exceed the collisions, and methods that all reach that limit may still differ on the barrier. Tunnelling, other conformers and a weakly bound molecule's free gliding are left out, so the spread isn't the whole error. These are single steps on an ideal face, and not rates of growth.", "celsius": [150, 250, 350], "pressures_Pa": {"precursor": 10, "co-reactant": 100}}, "surfaces": {"Mo(110)": {"is": "bare Mo(110)", "work_function_eV": {"r²SCAN+rVV10": 4.74}}, "methylated SiO₂": {"is": "amorphous SiO₂ with 4.1 Si–CH₃ per nm²", "note": "This is one patch of 1.5 nm² of one glass, whose sites differ from each other and from other patches'. It has strained small rings, and hollows about 5 Å deep. Its CH₃ are crowded, so taking one off can also release strain.", "slab's_band_edges_from_the_vacuum_eV": {"r²SCAN+rVV10": {"highest_filled": -7.25, "lowest_empty": -1.11}, "HSE06-D3(BJ)": {"highest_filled": -7.93, "lowest_empty": -0.94}}}}, "precursor_on_the_clean_surfaces": {"methylated SiO₂": {"cell": "1.45 nm², 113 atoms before the gas, 1×1 k-points and 540 eV", "whole_molecule": {"held_by": "no bond or hydrogen bond, going by distances", "shortest_distances_Å": {"its H to the face's H": 2.17}, "bader_charge_of_the_bound_molecule_e": 0.02, "binding_energy_eV": {"r²SCAN+rVV10": -0.71, "rev-vdW-DF2": -0.64, "optB88-vdW": -0.96, "HSE06-D3(BJ)": -0.82, "ωB97M-V": -0.85, "spread": "0.32 eV (45%)"}, "vibrations": "calculated", "desorption": {"log10_prefactor_per_second_at_250_C": 17.9, "log10_rate_constant_per_second": {"r²SCAN+rVV10": [10.9, 12.2, "at once"], "rev-vdW-DF2": [11.7, 12.9, "at once"], "optB88-vdW": [7.9, 9.8, 11.1], "HSE06-D3(BJ)": [9.5, 11.1, 12.2], "ωB97M-V": [9.2, 10.9, 12.0], "spread": [3.8, 3.1, null]}}}, "fastest_reaction_by_r²SCAN+rVV10_at_250_C": {"equation": "Mo(PhEt)₂ → Mo(PhEt)* + PhEt", "doubts": ["Some of these results are doubtful; see the notes after them."], "sort": "loss of its PhEt to the gas", "lengths_at_its_top_Å": {"Mo–C, parting": 2.35, "Mo–O, forming": 3.78}, "reaction_energy_with_the_by_product_in_the_gas_eV": {"r²SCAN+rVV10": 2.26, "rev-vdW-DF2": 2.25, "optB88-vdW": 2.02, "HSE06-D3(BJ)": 2.16, "spread": "0.24 eV (11%)"}, "vibrations": "calculated", "log10_prefactor_per_second_at_250_C": 13.7, "notes_on_the_results": {"doubts": ["An approximate top stands in for its transition state, so its rate is rough.", "Its saddle is DFT's version of a proposed path's top, and wasn't joined to the reactants and the product, so a higher one may lie on the way."]}}}}, "co_reactant_on_the_clean_surface": {"Mo(110)": {"cell": "1.12 nm², 64 atoms before the gas, 3×3 k-points and 510 eV", "whole_molecule": {"held_by": "2 bonds between its H and the face's Mo", "shortest_distances_Å": {"its H to the face's Mo": 1.88}, "its_most_stretched_bond": "H–H, by 17%", "bader_charge_of_the_bound_molecule_e": -0.17, "binding_energy_eV": {"r²SCAN+rVV10": -0.5, "rev-vdW-DF2": -0.4, "optB88-vdW": -0.35, "spread": "0.15 eV (30%)"}, "vibrations": "calculated", "desorption": {"log10_prefactor_per_second_at_250_C": 14.5, "log10_rate_constant_per_second": {"r²SCAN+rVV10": [9.2, 10.2, 10.9], "rev-vdW-DF2": [10.3, 11.1, 11.7], "optB88-vdW": [10.9, 11.6, 12.1], "spread": [1.7, 1.4, 1.2]}}}, "fastest_reaction_by_r²SCAN+rVV10_at_250_C": {"equation": "H₂ → H* + H*", "sort": "scission of its H–H bond", "lengths_at_its_top_Å": {"H–H, parting": 1.06}, "bader_charge_of_the_gas's_atoms_at_its_end_e": -0.98, "barrier_eV": {"r²SCAN+rVV10": 0.05, "rev-vdW-DF2": 0.07, "optB88-vdW": 0.08, "spread": "0.03 eV"}, "top_eV": {"r²SCAN+rVV10": -0.45, "rev-vdW-DF2": -0.34, "optB88-vdW": -0.27, "spread": "0.18 eV (40%)"}, "reaction_energy_eV": {"r²SCAN+rVV10": -1.62, "rev-vdW-DF2": -1.41, "optB88-vdW": -1.33, "spread": "0.29 eV (18%)"}, "vibrations": "calculated"}, "log10_rate_of_the_fastest_reaction_per_site_per_second": {"r²SCAN+rVV10": [6.3, 6.2, 6.2], "rev-vdW-DF2": [6.3, 6.2, 6.1], "optB88-vdW": [6.2, 6.2, 6.1], "spread": [0.1, 0.0, 0.1]}}}, "comparison": {"about": "These are calculated steps on ideal slabs, and no forecast of whether or where a film grows, even where the methods agree. A rule that we built on such steps called 22 of 50 published cases of selective deposition rightly (44%), where always saying “no selectivity” gets 25. What follows comes from the same states as the rates above. The precursor's uptake is how often an empty site gains it for at least a second. Where the bound molecule stays that long, every collision is assumed to count, less any that a calculated saddle before that state turns back. Otherwise it's the collisions times the chance of its likeliest reaction that leaves its central atom there. It has a range where a product can fall back or carry that atom off, or where the whole molecule, if it ignored its neighbours, would fill most sites but leaves within a second, as the further step that uses that state up takes a second or no time. Where r²SCAN+rVV10 has a by-product leave within that second, its calculated exit is the further step, and gives no range.", "log10_of_the_precursor's_uptake_on_Mo(110)_over_that_on_methylated SiO₂": {"r²SCAN+rVV10": [26.2, 21.0], "rev-vdW-DF2": [26.1, 21.0], "optB88-vdW": [23.4, 18.7, 15.6]}, "at_250_C": "By r²SCAN+rVV10, on Mo(110) the precursor binds by 4.0 eV and stays, and is assumed to be taken up at every collision, which is an upper limit, as any barrier on its way in is left out. On Mo(110) its bound state already has a bond far longer than in the gas, and so is partly reacted. On methylated SiO₂ the precursor is taken up by reacting (Mo(PhEt)₂ → Mo(PhEt)* + PhEt), at under 10^-10 s⁻¹. On methylated SiO₂ the top is approximate, so the rate is rough. On methylated SiO₂ part of that reaction's way has no calculated top, so the rate may be too high. On methylated SiO₂ that reaction may have an easier way than the one that is given, so the rate may be too low. Its calculated uptake is at least tenfold faster on Mo(110) by all 3 methods."}, "run_times": {"about": "Measured hours of all the calculations that this pair draws on, most of which other records share. A card is a GPU.", "programs": ["dft", "dft", "PET-MAD-S 1.6.0", "simple-dftd3 1.7"], "r²SCAN+rVV10": {"core_hours": 671.5}, "rev-vdW-DF2": {"core_hours": 40.84}, "optB88-vdW": {"core_hours": 40.13}, "HSE06-D3(BJ)": {"core_hours": 18.24}, "ωB97M-V": {"core_hours": 17.9, "card_hours": 0.01}, "searches, and other runs": {"core_hours": 177.24, "card_hours": 0.07}}}